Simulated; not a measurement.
{"formula": "TiO2", "space_group": "P2_1/c", "property": "electric field gradients and quadrupole couplings", "method": {"name": "r²SCAN", "program": "dft", "known_error": "In our tests on 74 crystals, 83 quadrupole couplings of various elements lay typically 10% from the measured ones, and within 25% four times in five, though small ones can be far off."}, "notes": ["The gradients are for atoms at rest. Vzz is the tensor's principal value of largest size. A coupling is the size of eQVzz/h, for the isotope's tabulated quadrupole moment Q (Stone, IAEA, INDC(NDS)-0833, 2021). A site's number counts its element's sites in the structure's order.", "The remaining notes are on the crystal's structure and ground state.", "The gap in r²SCAN is typically 20 to 30% too narrow, by our tests."], "caution": "Some of these results are doubtful; see the notes after them.", "structure": {"cell": {"a": 4.804, "b": 4.867, "c": 5.04, "beta": 99.88}, "sites": [["Ti", "4e", 0.223, 0.0545, 0.2855], ["O", "4e", 0.0537, 0.742, 0.5366], ["O", "4e", 0.4365, 0.1776, 0.6478]], "relaxed_in": "r²SCAN", "starting_structure": "a calculated one from the Materials Project"}, "values": {"sites": {"Ti": {"Vzz_1e21_V_per_m2": 2.7, "asymmetry": 0.37, "Vzz_axis": "at 43° to its shortest bond (to O)", "isotope": "49Ti", "quadrupole_coupling_size_MHz": 16.1, "highest_NQR_line_MHz": 3.4}, "O1": {"Vzz_1e21_V_per_m2": -1.49, "asymmetry": 0.35, "isotope": "17O", "quadrupole_coupling_size_MHz": 0.921, "highest_NQR_line_MHz": 0.27}, "O2": {"Vzz_1e21_V_per_m2": -2.61, "asymmetry": 0.97, "isotope": "17O", "quadrupole_coupling_size_MHz": 1.61, "highest_NQR_line_MHz": 0.429}}}, "measured": ["Measured on TiO2 (P42/mnm): field gradient asymmetry 0.19 (for Ti, at room temperature, by nuclear magnetic resonance, on a powder).", "Measured on TiO2 (I41/amd): quadrupole coupling 4.79 MHz (for Ti, for ⁴⁹Ti, at room temperature, by nuclear magnetic resonance, on a powder)."], "ground_state": {"method": "r²SCAN", "program": "dft", "energy_above_hull_meV_per_atom": 41, "magnetic_order": "none"}, "notes_on_the_results": {"notes": ["Where the asymmetry is near 1, Vzz's sign and axis say little.", "The remaining notes are on the crystal's structure and ground state.", "The crystal lies 41 meV per atom above another structure of this formula, a measured one (COD 7206075) in space group I4_1/amd."]}, "run_times": {"this_property": ["r²SCAN single point with electric field gradients (12 atoms, 320 k-points): 19 s on 4 vCPUs (Intel Xeon)."]}}